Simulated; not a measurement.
{"title": "F₂ breaking the last Ge–Ge back bond of (*Ge)GeF₃, on Ge(110), with one H on each top Ge atom (after 2 HF)", "sort": "cleavage of the last back bond", "process": "chemical etching, by neutral molecules or atoms in a vacuum, with no ions, light or solvent", "equation": "(*Ge)GeF₃ + F₂(g) → *GeF + GeF₄(g)", "notation": "A star marks an atom that is bound to the rest of the solid, a dot a dangling bond, and (g) one molecule or atom in the gas.", "surface": "Ge(110), with one H on each top Ge atom. On the reacting Ge atom, F took the place of H. The surface had already been through (*Ge)(*GeH)₂GeF + HF(g) → (*Ge)(*GeH)GeF₂ + *GeH₂. Then came (*Ge)(*GeH)GeF₂ + HF(g) → (*Ge)GeF₃ + *GeH₂. Each earlier step gave the lowest such product that a search found, whatever its barrier.", "molecules": ["F₂, fluorine"], "series": [{"series": "A molecule breaks one of a surface atom's bonds (the proton's relay: none; the surface: Ge(110), with one H on each top Ge atom; the site: 1; the bond: to *Ge (a back bond); the atom's end groups: F₃; the atom's bonds to the solid: 1; the earlier steps: 2 × HF)", "what_changes": "the etchant", "here": "F₂"}, {"series": "A molecule breaks one of a surface atom's bonds (the etchant: F₂; the proton's relay: none; the atom's end groups: F₃; the atom's bonds to the solid: 1; the earlier steps: 2 × HF; the kind of bond: one to the solid)", "what_changes": "the surface and its site", "here": "Ge(110), with one H on each top Ge atom; site 1; (*Ge)GeF₃; bond to *Ge (a back bond)"}, {"series": "A molecule breaks one of a surface atom's bonds (the etchant: F₂; the proton's relay: none; the surface: Ge(110), with one H on each top Ge atom; the site: 1; the atom's end groups at first: F; the kind of bond: one to the solid; the earlier steps' gas: HF)", "what_changes": "the number of earlier steps on that atom, and where an atom has unlike bonds the one that breaks", "here": "2, (*Ge)GeF₃, bond to *Ge (a back bond)"}, {"series": "A molecule breaks one of a surface atom's bonds (the etchant: X₂; the proton's relay: none; the surface: Ge(110), with one H on each top Ge atom; the site: 1; the bond: to *Ge (a back bond); the atom's end groups: X₃; the atom's bonds to the solid: 1; the earlier steps: 2 × HX)", "what_changes": "the halogen X", "here": "F"}], "method": {"slab": "The slab was cut from the bulk crystal, with 5 atomic layers and an H-capped back. The lowest layer and its H are held. For this record DFT relaxed all but the 24 held atoms of the slab's 88 (Ge₆₀H₂₅F₃), in a periodic cell of 12.00 by 11.31 Å at 90° (1.36 nm²) that is 22.5 Å high. The cell's sides and the held atoms' places were set beforehand, with our DFT code, another plane-wave PAW code.", "dft": "Plane-wave PAW DFT in VASP 6.6.1, with a cutoff of 500 eV, a 2×2 mesh of k-points shifted from Γ by 0.5 and 0.5 of a step, Gaussian smearing of 0.01 eV and a dipole correction. Each gas is one molecule in a box, at the same cutoff. The PAW datasets are VASP's F_GW_new, Ge_GW, Ge_d and H_GW, whose projectors are applied in real space on slabs. Of an element's two, the one with the d shell as valence is for its atoms in the bonds that the search named, those that leave, those bound to N, O or F before the step, and a gas's. Structures were converged on r²SCAN+rVV10's own forces, to 0.045 eV/Å unless a doubt says otherwise, by our optimiser, in which a learned potential only chooses the next point. Each energy is then a single point from a fresh start, with its total moment held at a whole number. Where a closed shell on a slab had orbitals that polarise easily, or a narrow gap, a start with opposed moments was tried too, and a triplet if that won, if the gap was narrow or, in r²SCAN+rVV10, if one atom had filled and empty levels close together. A molecule with a small gap was tried at other total moments. Other methods began from r²SCAN+rVV10's moments, and on a slab kept an open shell's total. The lowest state is given, and that search can miss a lower one. The values in HSE06-D3(BJ), rev-vdW-DF2 and RPBE are such single points on r²SCAN+rVV10's structures, and not those methods' own minima or saddles. RPBE has no dispersion term, so can put a state that dispersion binds, as it does a large adsorbed molecule, far too high. Short launches in RPBE start each run, seed its spins, and print the charges of r²SCAN+rVV10's orbitals, which they then hold still. Their energies and forces, of which VASP can warn, aren't used. HSE06's exact exchange is on VASP's coarser grid (PRECFOCK = Fast), which by an estimate puts about 1% of such cases off by 0.02 to 0.05 eV, or over 10% of a small value.", "search": "Paths were searched with the potential PET-MAD (PET-MAD-S 1.6, learned from r²SCAN without spin), with D3(BJ) added. From 1 choice of reacting atoms it relaxed 80 poses with the bonds half made, tried to climb from 16 of them to saddles, and drove the bonds from 26 other starts, and found 0 paths. A path, or another reaction altogether, may exist. Beside those counts, a second search from 40 new starts, with another learned potential, offered DFT no further path. Paths that begin after some other reaction were refused. The lowest product was also sought by a second search, from new starts. In a further try DFT led the etchant to the bond along 1 open line, which PET-MAD had helped to choose. On a line, one of the etchant's atoms was held near points 0.2 Å apart while the rest relaxed roughly, and was then let go. Saddles were sought freely from the humps of any line that ended as asked. Of 1 start, none gave the step's new bonds with no other change, and 1 took the etchant to another atom or bond.", "zero_point_terms": "They are harmonic, from the vibrations of 10 atoms at and around the reacting bonds, with all the others held. DFT's are from central differences of 0.03 Å, which soften the turning of an X–H, so that a free H₂'s or HF's reads up to about 200i cm⁻¹. "}, "known_errors": ["Where 17 saddles from the same search were set against experiments, mostly for small molecules on silicon and metals, r²SCAN+rVV10's energy from the gas was off by 0.38 eV on average (70% of their mean size), and too low in 16. Against seven measured activation energies of eliminations from silanes, halodisilanes and germanes in the gas, r²SCAN+rVV10 with zero-point terms was off by 0.18 eV on average (8%), and missed our mark on the changes between like reactions (0.28 eV off, or about 100% of their mean size). On those molecules ωB97M-V (7%) and CCSD(T) (5%) met our marks. The highest step of one atom's removal didn't predict the measured activation energies of eight whole etches of Si and SiO₂, and missed our mark. Three of those, all by halogens or their atoms, had a stage for which no path to a stable product was found, and the other five were off by 0.8 eV on average (about 80%). These checks, and any counts of repeated searches, are from calculations in our DFT code, another code. The quickest 26 of 28 steps that were searched afresh in both codes had the same sort of outcome, though in one a search found only a part of the path. Their r²SCAN+rVV10 barriers and other energies differed by a mean 0.018 eV (under 2%), and by at most 0.05 eV but for two reaction energies (0.13 and 0.28 eV), whose searches probably found different products. The other 2 weren't compared.", "In a random 44 steps with a whole barrier, a harder search from another seed moved that by a mean 0.04 eV (3%), and lowered no highest saddle by over 0.05 eV, but in two it found only a barrier 0.3 or 0.5 eV (5 or 48%) higher. Of eight with a partial or stray path, it lowered one by 1.05 eV (75% of those barriers' mean). Of 11 with no barrier, it gave a saddle in one. ", "Energies are electronic ones, extrapolated to no smearing, with no zero-point, thermal or entropy terms and no spin–orbit coupling. They hold for this slab and coverage, and the slab's size wasn't varied for this case.", "A surface that earlier steps prepared may not be in its lowest form. ", "The earlier steps leave the group in a pit, where its neighbours' new atoms can press on it, and its leaving relieves that strain. "], "doubts": ["In this step both of the molecule's halves form new bonds. A step in which one atom is taken and the rest escapes as a radical wasn't searched, and may be easier."], "reacting_bonds": {"mechanism_searched": "The reacting Ge atom gains F, and the Ge atom from which it parts gains F.", "where_the_product's_search_began": "directly", "bonds_to_form": ["Ge49–F89", "Ge45–F90"], "bonds_to_break": ["F89–F90", "Ge49–Ge45"]}, "outcome": "No path for this step was found, so the barrier is unknown. The search ended thus: “The search with the potential found no path.” The product is the lowest that a separate search with the potential found, relaxed by DFT.", "values": [{"quantity": "barrier", "definition": "No path was found.", "eV": null}, {"quantity": "reaction energy", "definition": "The energy of the products apart less that of the reactants apart. It's negative where the step releases energy.", "eV": {"r²SCAN+rVV10": -6.35, "HSE06-D3(BJ)": -6.29, "rev-vdW-DF2": -6.09, "RPBE": -6.86}, "agreement": "The slab's 3 methods with dispersion agree on the sign, and span 0.26 eV, or 4% of r²SCAN+rVV10's value. RPBE, without dispersion, has the same sign as r²SCAN+rVV10.", "zero_point_term_to_add_eV": {"r²SCAN+rVV10": 0.04}}], "states": {"about": "All of these are r²SCAN+rVV10's, unless a key names another method. An atom's number is its place in the cell, and a bonded neighbour is any atom within about 1.3 times the sum of the covalent radii, which at a saddle can be a mere contact. A slab's gap and edges are those of the whole thin slab at its k-points, surface states and underside included, so they aren't the material's own. Those points omit Γ, so they can overstate even the slab's gap, and serve only to compare states. Where a molecule has no bound empty level, its LUMO is a state of its box. The dipole is the whole cell's, and is positive where its positive end is on top. Bader's charges are left out where their basins were doubtful, and on a slab with covalent bonds between like atoms, where their signs can mislead. Hirshfeld's are on another scale, and are usually several times smaller. ", "in_order": [{"state": "the surface before the step", "is": "a minimum", "lengths_Å": {"Ge49–Ge45": 2.53}, "bonded_neighbours_Å": {"Ge45": "Ge39 2.45, Ge37 2.46, Ge28 2.52, Ge49 2.53", "Ge49": "F87 1.74, F85 1.74, F84 1.75, Ge45 2.53"}, "hirshfeld_charges_e": {"Ge45": 0.04, "Ge49": 0.47}, "gap_eV": {"r²SCAN+rVV10": 1.75, "HSE06-D3(BJ)": 2.15}, "band_edges_from_the_vacuum_eV": {"r²SCAN+rVV10": {"highest_filled": -5.46, "lowest_empty": -3.7}, "HSE06-D3(BJ)": {"highest_filled": -5.64, "lowest_empty": -3.48}}, "dipole_e_Å": -0.39}, {"state": "the arriving gas", "is": "a molecule of F₂", "lengths_Å": {"F89–F90": 1.4}, "bonded_neighbours_Å": {"F89": "F90 1.40", "F90": "F89 1.40"}, "hirshfeld_charges_e": {"F89": 0.0, "F90": 0.0}, "homo_lumo_gap_eV": {"r²SCAN+rVV10": 4.66, "HSE06-D3(BJ)": 7.13}}, {"state": "the surface after the step", "is": "a minimum", "lengths_Å": {"Ge45–F90": 1.78}, "bonded_neighbours_Å": {"Ge45": "F90 1.78, Ge39 2.43, Ge37 2.43, Ge28 2.44", "F90": "Ge45 1.78"}, "hirshfeld_charges_e": {"Ge45": 0.17, "F90": -0.22}, "gap_eV": {"r²SCAN+rVV10": 2.14, "HSE06-D3(BJ)": 2.49}, "band_edges_from_the_vacuum_eV": {"r²SCAN+rVV10": {"highest_filled": -5.08, "lowest_empty": -2.95}, "HSE06-D3(BJ)": {"highest_filled": -5.26, "lowest_empty": -2.77}}, "dipole_e_Å": -0.08}, {"state": "the leaving gas", "is": "a molecule of GeF₄", "lengths_Å": {"Ge49–F89": 1.69}, "bonded_neighbours_Å": {"Ge49": "F84 1.69, F89 1.69, F85 1.69, F87 1.69", "F89": "Ge49 1.69"}, "hirshfeld_charges_e": {"Ge49": 0.79, "F89": -0.2}, "homo_lumo_gap_eV": {"r²SCAN+rVV10": 8.15, "HSE06-D3(BJ)": 9.75}}]}, "structures": {"about": "Positions in Å of the reacting groups and the atoms that hold them, with the vacuum along +z. The minima and saddles are r²SCAN+rVV10's. The slab is periodic in its plane, so two bonded atoms may be printed a cell apart.", "the surface before the step": "Ge28 6.00 1.43 11.35; Ge37 3.94 -1.51 13.29; Ge39 8.07 -1.52 13.29; Ge45 6.01 -0.19 13.29; Ge49 6.11 0.21 15.78; F84 5.87 -1.40 16.44; F85 5.06 1.02 16.91; F87 7.67 0.45 16.54", "the surface after the step": "Ge28 6.00 1.43 11.21; Ge37 3.96 -1.46 13.22; Ge39 8.04 -1.46 13.22; Ge45 6.00 -0.14 13.08; F90 6.01 0.87 14.56"}, "run_times": ["r²SCAN+rVV10 relaxation in VASP, with the learned potential PET-MAD choosing the steps (84 atoms): 532 s on 16 vCPUs (AMD EPYC).", "r²SCAN+rVV10 single point in VASP, after a rough start in RPBE, 16 runs (84 to 90 atoms): 213 to 471 s each on 32 vCPUs (AMD EPYC, Intel Xeon).", "search for the lowest product with the learned potential PET-MAD and D3(BJ), 4 runs (86 to 90 atoms): 175 to 389 s each on 16 vCPUs (AMD EPYC, Intel Xeon).", "r²SCAN+rVV10 relaxation in VASP, with the learned potential PET-MAD choosing the steps, 15 runs (84 to 90 atoms): 283 to 1,674 s each on 32 vCPUs (AMD EPYC, Intel Xeon).", "r²SCAN+rVV10 relaxation of a molecule in VASP, with the learned potential PET-MAD choosing the steps, 4 runs (2 to 5 atoms): 99 to 227 s each on 8 vCPUs (AMD EPYC, Intel Xeon).", "r²SCAN+rVV10 single point of a molecule in VASP, after a rough start in RPBE, 4 runs (2 to 5 atoms): 93 to 104 s each on 8 vCPUs (AMD EPYC, Intel Xeon).", "relaxations with the learned potential PET-MAD and D3(BJ) (88 atoms): 258 s on 8 vCPUs (AMD EPYC).", "search for the step's paths with the learned potential PET-MAD and D3(BJ), 2 runs (90 atoms): 3,747 to 5,592 s each on 16 vCPUs (AMD EPYC).", "starts for a second search with the learned potential PET-MAD and D3(BJ), 2 runs (90 atoms): 213 to 349 s each on 8 vCPUs (AMD EPYC, Intel Xeon).", "searches for saddles and their ends with a learned potential, and not DFT, 2 runs (90 atoms): 66 to 326 s each on one shared H100.", "first guesses at the step's saddles with the learned potential PET-MAD and D3(BJ) (90 atoms): 207 s on 16 vCPUs (Intel Xeon).", "relaxations with a learned potential, and not DFT (85 atoms): 38 s on one shared H100.", "checks of the proposed structures with the learned potential PET-MAD and D3(BJ) (90 atoms): 34 s on 8 vCPUs (AMD EPYC).", "rev-vdW-DF2 single point of a molecule in VASP, after a rough start in RPBE, 2 runs (2 to 5 atoms): 37 to 82 s each on 8 vCPUs (AMD EPYC, Intel Xeon).", "RPBE single point of a molecule in VASP, after a rough start in RPBE, 2 runs (2 to 5 atoms): 24 to 48 s each on 8 vCPUs (AMD EPYC, Intel Xeon).", "HSE06-D3(BJ) single point of a molecule in VASP, after a rough start in RPBE, 2 runs (2 to 5 atoms): 30 to 34 s each on 8 vCPUs (AMD EPYC, Intel Xeon).", "rev-vdW-DF2 single point in VASP, after a rough start in RPBE, 5 runs (85 to 90 atoms): 230 to 3,070 s each on 16 vCPUs (AMD EPYC, Intel Xeon).", "RPBE single point in VASP, after a rough start in RPBE, 5 runs (85 to 90 atoms): 198 to 1,599 s each on 16 vCPUs (AMD EPYC, Intel Xeon).", "HSE06-D3(BJ) single point in VASP, after a rough start in RPBE, 5 runs (85 to 90 atoms): 949 to 1,747 s each on 32 vCPUs (AMD EPYC, Intel Xeon).", "r²SCAN+rVV10 force constants by finite differences in VASP, 5 runs (85 to 90 atoms): 3,636 to 6,600 s each on 32 vCPUs (AMD EPYC, Intel Xeon).", "r²SCAN+rVV10 force constants by finite differences in VASP, 2 runs (2 to 5 atoms): 323 to 847 s each on 8 vCPUs (AMD EPYC, Intel Xeon).", "r²SCAN+rVV10 search for saddles and their ends in VASP, with the learned potential PET-MAD choosing the steps (90 atoms): 87,041 s on 32 vCPUs (AMD EPYC).", "search for open lines to the bond with the learned potential PET-MAD and D3(BJ) (90 atoms): 518 s on 16 vCPUs (AMD EPYC).", "r²SCAN+rVV10 search for a direct attack in VASP, with the learned potential PET-MAD choosing the steps (90 atoms): 14,324 s on 32 vCPUs (Intel Xeon)."]}